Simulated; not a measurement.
{"formula": "AlCrSbO6", "space_group": "P4_2nm", "property": "magnetic ground state among collinear orders", "method": {"name": "r²SCAN+U (U = 1 eV on Cr)", "program": "dft", "known_error": "On oxides and halides with a U in our tests, it told rightly whether a magnet has a net moment or is an antiferromagnet in 158 of 184, missed measured ordered moments by 0.3 μB on average, and gave an order to 10 of 11 that really have none. Its competing phases and elements may have used one too. Put on one zero, their energies agreed within 0.13 meV per atom in nine of ten, but about one magnetic run in fifty ended in another state."}, "notes": ["The moments are spins alone, and a site's is that within a sphere whose radius is about 0.4 of its atom's shortest bond.", "A label such as O2 counts that element's sites, in the structure's order.", "The values with spin–orbit coupling rest on a further run, with no atom moved and the spins started along c. All the others leave it out."], "caution": "Some of these results are doubtful; see the notes after them.", "structure": {"cell": {"a": 4.482, "c": 8.913}, "sites": [["Al", "2a", 0, 0, 0], ["Cr", "2a", 0, 0, 0.3313], ["Sb", "2a", 0, 0, 0.6642], ["O", "4c", 0.1893, 0.1893, 0.1632], ["O", "4c", 0.1998, 0.1998, 0.8365], ["O", "4c", 0.2001, 0.2001, 0.494]], "relaxed_in": "r²SCAN+U (U = 1 eV on Cr)", "starting_structure": "a calculated one from the Alexandria database"}, "values": {"magnetic_order": "antiferromagnetic", "kind_of_order_is_decided_in_this_method": true, "net_moment_μB_per_formula_unit": 0.0, "site_moments_μB": {"Cr": [1.76, -1.76], "O2": [0.05, -0.05]}, "with_spin_orbit": {"sizes_of_spin_moments_μB": {"Cr": 1.76}}, "without_it_on_the_same_k_points": {"sizes_of_spin_moments_μB": {"Cr": 1.76}}, "list_of_orders": [{"order": "the ground state's order (spins opposed in all of the Cr–Cr pairs at 4.48 Å and half at 5.47 Å)", "energy_meV_per_magnetic_atom": -2.5}, {"order": "parallel spins", "energy_meV_per_magnetic_atom": 0}, {"order": "spins opposed in half of the Cr–Cr pairs at 4.48 Å and half at 5.47 Å", "energy_meV_per_magnetic_atom": 0.4}, {"order": "spins opposed in none of the Cr–Cr pairs at 4.48 Å and half at 5.47 Å", "energy_meV_per_magnetic_atom": 2.9}]}, "ground_state": {"method": "r²SCAN+U", "program": "dft", "energy_above_hull_meV_per_atom": 21}, "notes_on_the_results": {"notes": ["By their coarse meshes of k-points, the list's energies can be several meV off.", "Spins are opposed in all of the Cr–Cr pairs at 4.48 Å and in half at 5.47 Å. The spins form (111) layers 1.5 Å apart, two up and two down.", "This is the lowest state found from eight collinear starts. The list's distances and energies, per Cr, are from rougher runs with fewer k-points, on the structure relaxed from parallel spins. With the full k-points, and relaxed only where that promised a gain, this state lies 2.5 meV per Cr below parallel spins. Relaxing this order promised next to no gain, so its structure is the one to which the parallel start relaxed. The list leaves out further states, from +5.9 up.", "The electrons with a U may settle in several states, and this is the lowest that a search found in this cell.", "In our tests on oxides of tetravalent or pentavalent Cr, so narrow a gap in r²SCAN with a U was typically a quarter of HSE06's. So it may be several times too narrow, though the only one that we could set against measurement was too wide."]}}